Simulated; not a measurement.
{"formula": "Ba4AgAuO6", "space_group": "Cmcm", "property": "band gap", "method": {"name": "HSE06, without phonons or spin–orbit coupling, but for the values that name the coupling", "program": "dft", "known_error": "In our one test on a compound with trivalent Cu, Ag or Au, the mixed-valent AgO, HSE06's gap was a few tenths of an eV narrower than the measured one, though it often overstates other metals' gaps between d levels."}, "notes": ["If this gap lies between the filled and the empty d levels of Ag and Au, excitations within that shell can absorb light far below it.", "HSE06's band edges were sought on its k-mesh, at points where the ground state's bands lie at or near their edges, and where its own levels pointed to a narrower gap. So a place that symmetry doesn't fix is usually taken from those bands, and is only rough.", "The change that spin–orbit coupling makes to the gap is from HSE06 made self-consistent with it.", "Coordinates of k are in the reciprocal axes of the conventional cell."], "structure": {"cell": {"a": 13.258, "b": 5.807, "c": 11.431}, "sites": [["Ag", "4c", 0, 0.4052, 0.25], ["Ba", "8e", 0.3536, 0, 0], ["Ba", "8g", 0.1457, 0.9338, 0.25], ["Au", "4a", 0, 0, 0], ["O", "8e", 0.1538, 0, 0], ["O", "8f", 0, 0.27, 0.6089], ["O", "8g", 0.1598, 0.4022, 0.25]], "relaxed_in": "r²SCAN", "starting_structure": "a measured one from the Crystallography Open Database"}, "values": {"band_gap_eV": 3.06, "gap_type": "indirect", "valence_top_at": "near k = (0, 0.24, 0)", "conduction_bottom_at": "near k = (1, 0, 0.39)", "least_direct_gap_eV": 3.16, "least_direct_gap_at": "near k = (0, 0.24, 0)", "band_gap_with_spin_orbit_eV": 3.09, "least_direct_gap_with_spin_orbit_eV": 3.17}, "ground_state": {"method": "r²SCAN", "program": "dft", "energy_above_hull_meV_per_atom": 0, "band_gap_eV": 2.22, "band_gap_with_spin_orbit_eV": 2.23, "magnetic_order": "none"}, "notes_on_the_results": {"notes": ["In hindsight, the test on AgO probably shows no error of HSE06's."]}, "run_times": {"this_property": ["HSE06 single point with band energies, 2 runs (24 atoms): 29 s (12 k-points, bands at 2 k-points) and 44 s (24 k-points, bands at 5 k-points) on 16 vCPUs (AMD EPYC).", "HSE06+SOC single point with band energies (24 atoms, 12 k-points, bands at 2 k-points): 2.1 min on 32 vCPUs (AMD EPYC).", "Together these used 87 vCPU-minutes."]}}